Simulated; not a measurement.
{"formula": "Eu4OBr6", "space_group": "P6_3mc", "property": "barrier to an ion's migration", "of": {"ion": "Br", "charge": -1, "mechanism": "vacancy", "path": "the easiest"}, "method": {"name": "r²SCAN+rVV10 in a supercell, on paths from nudged elastic bands in the learned potential PET-OMat", "program": "The DFT code, with UPET 0.3.1 and ASE 3.30 for the paths", "known_error": "For halide vacancies in seven simple salts in our tests, plain r²SCAN missed measured barriers by about 0.15 eV on average, and made the fluorides' too low; none of those tests was on a magnet."}, "notes": ["The barrier is the least energy, above the lowest form of one isolated vacancy, at which the hops that were found join into an endless path. The energy to make the vacancy, its binding to other defects, and zero-point motion are left out.", "The supercell has 66 atoms and repeats every 12.2 Å, with the crystal's lattice held. The vacancy is made by removing Br⁻, against a uniform background charge, so no polaron goes with it.", "An element's sites are numbered in the order in which the structure lists them.", "The search follows a limited number of forms and hops, and can miss a lower path.", "Fixed settings of the search for hops, unless a run says otherwise: BFGS relaxes the defect's forms to 0.015 eV/Å or for 150 steps, whichever comes first. Each hop is first relaxed halfway along, in up to 5 of the roomiest ways past the atoms in between. Only hops that may bear on a barrier, and a few more, get a band, by one of those ways. Another way gets one only if its middle lies below that band's top, so a lower way can be missed. A band starts with 5 to 9 images between its ends, and has springs of 1 eV/Å² and the improved tangent. FIRE moves it to 0.3 eV/Å or for 25 steps, and then, with its top image climbing and looser limits for the others, to 0.04 eV/Å or for 80 steps. A band that passes a resting place is split there. A top image that hasn't settled is then moved on its own, by BFGS. A hop is given up if its ends relax to other places, if over 0.12 eV/Å is left on its top image, or if an atom jumps over 2.2 Å between images. In a larger cell BFGS relaxes each form and saddle to 0.01 eV/Å or for 110 steps, with a saddle kept from moving along its unstable mode, or along its band if none is found. It counts as lost there if its fastest atom's distance to one of its 4 nearest neighbours changes by over 0.3 Å. Any band still running 120 minutes into the search is stopped, and so is any relaxation at 180 minutes.", "Fixed settings of the denser bands in PET-OMat: up to 12 hops that still have no saddle, and may decide the easiest path or the barrier that was asked for, get such bands from two starts, and keep the lower. Those have 7 to 35 images between their ends, whatever number the run has set, and springs of 5 eV/Å². FIRE moves them whole for up to 250 steps, and only then do their top images climb, by BFGS. They are given up 220 minutes into the search, and in this potential the search's other two limits on time are 180 minutes longer than usual.", "Fixed settings of DFT's correction of a hop: it takes up to 10 quasi-Newton steps, which start from the potential's force constants and move no atom over 0.2 Å. They end once the next is predicted to change the energy by under 0.02 eV, or 0.06 after the last that is allowed, and that change is added. A saddle whose first forces reach 0.15 eV/Å (rms) is also tested by a step off it, if any step is left.", "The remaining notes are on the crystal's structure and ground state.", "r²SCAN can make the volume of a compound of divalent Eu 5% too small.", "r²SCAN puts europium's filled 4f states too high, so the real gap may be much wider than r²SCAN's.", "r²SCAN+rVV10 can choose the wrong magnetic order, or give one to a crystal that really has none."], "caution": "Some of these results are doubtful; see the notes after them.", "values": {"barrier_eV": 0.51, "path_crosses_the_crystal": "in all three directions", "hops_calculated_in_DFT": [{"between": "Br1 and Br2", "length_Å": 3.6, "direction": "along ⟨1 −1 1⟩", "saddle_above_the_lowest_form_eV": 0.43}, {"between": "Br1 and Br2", "length_Å": 3.75, "saddle_above_the_lowest_form_eV": 0.51}, {"between": "Br1 and Br1", "length_Å": 4.02, "direction": "along a", "saddle_above_the_lowest_form_eV": 0.56}], "energy_above_the_lowest_form_eV": {"Br1": 0.0, "Br2": 0.11}, "neighbours_of_the_moving_ion": {"at_the_limiting_saddle": "3 Eu at 2.95 to 3.15 Å and 3 O at 4.11 to 4.48 Å", "nearest_other_atom_there": "Br at 3.35 Å", "nearest_Eu_there_had_they_not_moved": "2.63 to 3.25 Å", "nearest_Eu_when_it_is_on_its_lattice_site": "5 at 3.11 to 3.34 Å"}, "by_the_learned_potential_alone": {"barrier_without_size_correction_eV": 0.53, "energies_along_the_limiting_hop_without_size_correction_eV": [0.06, 0.14, 0.31, 0.48, 0.53, 0.45, 0.28, 0.09, 0.0], "limiting_hop_bows_by_Å": 0.3}}, "structure": {"cell": {"a": 9.734, "c": 7.421}, "sites": [["Eu", "2b", "1/3", "2/3", 0], ["Eu", "6c", 0.2002, 0.7998, 0.4151], ["O", "2b", "1/3", "2/3", 0.3149], ["Br", "6c", 0.1376, 0.8624, 0.028], ["Br", "6c", 0.4668, 0.5332, 0.7102]], "relaxed_in": "r²SCAN+rVV10", "starting_structure": "a measured one from the Crystallography Open Database"}, "ground_state": {"method": "r²SCAN+rVV10", "program": "dft", "energy_above_hull_meV_per_atom": 0, "magnetic_order": "ferromagnetic"}, "notes_on_the_results": {"notes": ["The potential's own figures and the neighbours at the saddle come from structures that the learned potential PET-OMat relaxed and DFT didn't. The potential was trained on PBE, and has no notion of charge.", "As the potential relaxes it in this supercell, without DFT, the vacancy is lowest at Br2. It is 0.05 eV higher at Br1.", "The potential's figures are counted from its own lowest form, which it puts 0.05 eV below the one that is lowest in r²SCAN+rVV10.", "For the limiting saddle and 1 of the other saddles, DFT's energy is that of a structure which the potential relaxed and DFT didn't, since DFT's forces on it were already small.", "The barrier isn't corrected for the strain between the defect and its periodic copies, which is often worth 0.1 eV. The potential's correction, from a cell of 264 atoms (20.8 Å), wasn't applied, since its energies shift there against each other by up to 0.10 eV, which for an anion's vacancy may come from a change of its charge in the potential, and not from strain. With the larger cell's energies, the potential's own barrier would go from 0.53 to 0.48 eV. No elastic band was run there, and its forms and saddles were only relaxed again, so one of them may have turned into another.", "The supercell's net moment is 168.0 μB with the vacancy at rest, and 168.0 at the saddle. Each was started from one pattern of spins, and other states of the spins or orbitals, which weren't searched, could shift the barrier.", "On the potential's vacancy and saddle, r²SCAN+rVV10 found forces of 0.05 eV/Å (rms). Relaxing the vacancy in r²SCAN+rVV10 moved atoms by up to 0.10 Å. That took 2 steps for the vacancy.", "Of 7 candidate hops, the potential has a finished band for 6. With no correction for the cell's size, it has the limiting hop's top at 0.53 eV. The lowest hops that this calculation left to the potential are one from Br1 to Br1, of 4.38 Å, with its top at 0.66 eV; one from Br2 to Br2, of 3.90 Å along a, at 0.77 eV; one from Br2 to Br2, of 3.88 Å, at 0.96 eV. Those with no finished band include one from Br1 to Br2, of 5.35 Å along ⟨2 −1 1⟩, whose roughly relaxed middle lies at 2.08 eV.", "To the potential this lattice is squeezed, with a mean pressure of 1.7 GPa, which can shift its own values. PET-OMat takes no spins as input, and learned mostly from parallel ones.", "In the supercell the potential has 0.53 eV for the saddle that limits its own easiest path, and on the same structures, with no atom moved, a second potential, MACE-MPA-0, has 0.40 eV."]}, "run_times": {"this_property": ["The learned potential PET-OMat, relaxations and nudged elastic bands for a vacancy's hops, then single points of the smaller cell in MACE-MPA-0 (65 atoms, at least 6 paths, minima and saddles relaxed again with 263 atoms): 76 s on 16 vCPUs (Intel Xeon).", "The learned potential PET-OMat, finite-difference Hessian to precondition DFT's steps, 5 runs (65 atoms): 28 to 33 s each on 4 vCPUs (Intel Xeon), summing to 2.5 min.", "r²SCAN+rVV10 single point, 9 runs (65 atoms, 1 k-point, spin-polarised, charged cell): 25 to 71 s each on 16 vCPUs, summing to 7.7 min.", "Together these used 2.6 vCPU-hours."]}}